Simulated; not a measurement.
{"formula": "Tl3USe3", "space_group": "P2_1/m", "property": "electric field gradients and quadrupole couplings", "method": {"name": "r²SCAN+rVV10", "program": "dft", "known_error": "In our tests on 74 crystals, none a known magnet or with a U, 83 quadrupole couplings lay typically 10% from the measured ones, but small ones can be far off, and in four salts with nearly degenerate d orbitals Fe's Mössbauer splittings were mostly 1.6 to 3 times too large."}, "notes": ["The gradients are for atoms at rest. Vzz is the tensor's principal value of largest size. A site's number counts its element's sites in the structure's order.", "Spin–orbit coupling is left out, which can move the gradients at and beside Tl and U. In our tests it moved some heavy elements' by next to nothing, and Bi's in Bi₂Se₃ by over half.", "We haven't compared a gradient at Tl1, Tl2 and Tl3 with measurement, so the known error doesn't cover it.", "The gradients are those of the magnetic state, whose order, uneven filling of the orbitals or slight distortion can give a site a gradient or an asymmetry that the structure's symmetry forbids. Where it makes a site's atoms differ, the largest is given.", "The remaining notes are on the crystal's structure and ground state.", "A partly filled 5f shell has several states in r²SCAN, and a calculation can end in one that is up to 0.1 eV per atom above the lowest, with another gap and another ranking of the magnetic orders.", "The ground state's moments on uranium are the spins alone, without the orbital moments that spin–orbit coupling brings. The real moments on uranium, and their order, may be quite different, or they may vanish.", "r²SCAN puts the filled 5f levels of uranium too high and the empty ones too low, which can close a gap, and then makes its magnetic order unreliable.", "r²SCAN+rVV10 can give a metal moments that are too large, or that the real one lacks, and can choose the wrong order."], "caution": "Some of these results are doubtful; see the notes after them.", "values": {"sites": {"Tl1": {"Vzz_1e21_V_per_m2": 3.04, "asymmetry": 0.74}, "Tl2": {"Vzz_1e21_V_per_m2": 7.0, "asymmetry": 0.99}, "Tl3": {"Vzz_1e21_V_per_m2": 5.63, "asymmetry": 0.51}, "U": {"Vzz_1e21_V_per_m2": null}, "Se1": {"Vzz_1e21_V_per_m2": 11.3, "asymmetry": 0.06, "Vzz_axis": "along c (towards a neighbouring Tl)"}, "Se2": {"Vzz_1e21_V_per_m2": 2.16, "asymmetry": 0.46, "Vzz_axis": "at 58° to its shortest bond (to U)"}, "Se3": {"Vzz_1e21_V_per_m2": -13.7, "asymmetry": 0.22, "Vzz_axis": "towards a neighbouring U"}}}, "structure": {"cell": {"a": 8.822, "b": 4.213, "c": 12.144, "beta": 82.92}, "sites": [["Tl", "2e", 0.1054, 0.25, 0.1548], ["Tl", "2e", 0.1751, 0.25, 0.6404], ["Tl", "2e", 0.6772, 0.25, 0.6122], ["U", "2e", 0.6147, 0.25, 0.1211], ["Se", "2e", 0.1578, 0.25, 0.8959], ["Se", "2e", 0.6141, 0.25, 0.8786], ["Se", "2e", 0.5772, 0.25, 0.3602]], "relaxed_in": "r²SCAN+rVV10", "starting_structure": "a calculated one from the Alexandria database"}, "ground_state": {"method": "r²SCAN+rVV10", "program": "dft", "energy_above_hull_meV_per_atom": 41, "magnetic_order": "ferromagnetic", "kind_of_order_is_decided_in_this_method": false}, "notes_on_the_results": {"notes": ["In 10²¹ V/m², Vzz comes out as +2.89 (asymmetry 0.94) at U. That isn't given as a value, since the f shell may be partly filled, and this calculation can't be relied on for which of its orbitals are filled.", "By Löwdin's projections, Se1's p orbital along the axis of Vzz holds 1.44 electrons, and the two across it 1.53 each on average; Se2's p orbital along the axis of Vzz holds 1.49 electrons, and the two across it 1.51 each on average; Se3's p orbital along the axis of Vzz holds 1.58 electrons, and the two across it 1.46 each on average. These counts move charge from anions to cations, so they compare only between sites with like neighbours, and to about 0.03 electron. In our tests an imbalance of under 0.2 electron followed the gradient poorly.", "At Tl1, Tl2 and Tl3, a coarser mesh of k-points may change the gradient by up to a quarter, or by 0.04 × 10²¹ V/m² where it is small.", "Where the asymmetry is near 1, Vzz's sign and axis say little.", "The remaining notes are on the crystal's structure and ground state.", "The crystal's relaxation moved far from the starting structure.", "The magnetic order is undecided, since the lowest states are too close to rank with confidence.", "Spin–orbit coupling takes the ground state's density of states at the Fermi level from 0.24 to 0.31 per eV per atom."]}, "run_times": {"this_property": ["r²SCAN+rVV10 single point with electric field gradients, 2 runs (14 atoms, spin-polarised): 5.2 min (210 k-points) and 10 min (432 k-points) on 16 vCPUs (Intel Xeon).", "r²SCAN+rVV10 single point (14 atoms, 216 k-points, spin-polarised): 8.3 min on 16 vCPUs (Intel Xeon).", "Together these used 6.3 vCPU-hours."]}}